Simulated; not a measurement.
{"formula": "Ti2PtAu", "space_group": "P4/mmm", "property": "electric field gradients and quadrupole couplings", "method": {"name": "r²SCAN", "program": "dft", "known_error": "These runs use the DFT code's usual PAW data, as the ground state did."}, "notes": ["The gradients are for atoms at rest. Vzz is the tensor's principal value of largest size. A coupling is the size of eQVzz/h, for the isotope's tabulated quadrupole moment Q (Stone, IAEA, INDC(NDS)-0833, 2021).", "Spin–orbit coupling is left out, which can move the gradients at and beside Pt and Au. In our tests it moved some heavy elements' by next to nothing, and Bi's in Bi₂Se₃ by over half.", "We haven't compared a gradient at Pt with measurement, so the known error doesn't cover it.", "The gradients are those of the magnetic state, whose order, uneven filling of the orbitals or slight distortion can give a site a gradient or an asymmetry that the structure's symmetry forbids. Where it makes a site's atoms differ, the largest is given. An NQR line leaves out the hyperfine field of that order, which would split it.", "The remaining notes are on the crystal's structure and ground state.", "r²SCAN can give a metal moments that are too large, or that the real one lacks, and can choose the wrong order."], "caution": "Some of these results are doubtful; see the notes after them.", "structure": {"cell": {"a": 2.855, "c": 7.901}, "sites": [["Ti", "2g", 0, 0, 0.2406], ["Pt", "1c", 0.5, 0.5, 0], ["Au", "1d", 0.5, 0.5, 0.5]], "relaxed_in": "r²SCAN", "starting_structure": "a calculated one from the Alexandria database"}, "values": {"sites": {"Ti": {"Vzz_1e21_V_per_m2": 1.57, "asymmetry": 0.0, "isotope": "49Ti", "quadrupole_coupling_size_MHz": 9.35, "highest_NQR_line_MHz": 2.0}, "Pt": {"Vzz_1e21_V_per_m2": -11.9, "asymmetry": 0.0}, "Au": {"Vzz_1e21_V_per_m2": -15.8, "asymmetry": 0.0, "Vzz_axis": "along c", "isotope": "197Au", "quadrupole_coupling_size_MHz": 210, "highest_NQR_line_MHz": 105}}}, "ground_state": {"method": "r²SCAN", "program": "dft", "energy_above_hull_meV_per_atom": 42, "magnetic_order": "antiferromagnetic"}, "notes_on_the_results": {"notes": ["By Löwdin's projections in the DFT code, Au's d orbitals hold 9.58 electrons, and dxy + dx²−y² − (dxz + dyz)/2 − dz² is +0.04, with z along the axis of Vzz. These counts move charge from anions to cations, so they compare only between sites with like neighbours, and to about 0.03 electron. A positive imbalance makes Vzz more positive, but uneven p orbitals, which aren't counted, often outweigh it.", "The gradient at Pt is what is left of large parts that cancel.", "The gradient at Au is less sure than the known error says. Those of linear gold(I) were 11 to 38% too small, and those of square-planar gold(III) up to 1.9 mm/s off, most of all where the measured one is near zero.", "At Ti and Pt, a coarser mesh of k-points may change the gradient by up to a quarter, or by 0.04 × 10²¹ V/m² where it is small."]}, "run_times": {"this_property": ["r²SCAN single point with electric field gradients (4 atoms, 15,680 k-points, spin-polarised): 2.6 min on 16 vCPUs (Intel Xeon).", "r²SCAN single point with electric field gradients on a coarser k-mesh as a check (4 atoms, 6,174 k-points, spin-polarised): 4.1 min on 4 vCPUs (Intel Xeon).", "r²SCAN single point (4 atoms, 3,240 k-points, spin-polarised): 2.2 min on 4 vCPUs (AMD EPYC).", "Together these used 67 vCPU-minutes."]}}